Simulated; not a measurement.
{"formula": "BaBiO(AsO4)", "space_group": "C2/m", "property": "electric field gradients and quadrupole couplings", "method": {"name": "r²SCAN", "program": "dft", "known_error": "In our tests on 74 crystals, 83 quadrupole couplings of various elements lay typically 10% from the measured ones, and within 25% four times in five, though small ones can be far off."}, "notes": ["The gradients are for atoms at rest. Vzz is the tensor's principal value of largest size. A coupling is the size of eQVzz/h, for the isotope's tabulated quadrupole moment Q (Stone, IAEA, INDC(NDS)-0833, 2021, and for Bi arXiv:2503.19488). A site's number counts its element's sites in the structure's order. The gradients are calculated with harder PAW data than usual, which can change the gradients at elements other than Bi by about a tenth.", "Spin–orbit coupling is left out, which can move the gradients at and beside Bi. In our tests it moved some heavy elements' by next to nothing, and Bi's in Bi₂Se₃ by over half.", "The remaining notes are on the crystal's structure and ground state.", "With spin–orbit coupling a gap in r²SCAN is usually too narrow, so it needn't be nearer the real one than the gap without."], "values": {"sites": {"Ba": {"Vzz_1e21_V_per_m2": -12.0, "asymmetry": 0.53, "isotope": "137Ba", "quadrupole_coupling_size_MHz": 68.4, "highest_NQR_line_MHz": 35.8}, "Bi": {"Vzz_1e21_V_per_m2": -85.0, "asymmetry": 0.64, "Vzz_axis": "at 37° to its shortest bond (to O)", "isotope": "209Bi", "quadrupole_coupling_size_MHz": 867, "highest_NQR_line_MHz": 140}, "As": {"Vzz_1e21_V_per_m2": -5.82, "asymmetry": 0.09, "isotope": "75As", "quadrupole_coupling_size_MHz": 43.8, "highest_NQR_line_MHz": 21.9}, "O1": {"Vzz_1e21_V_per_m2": 7.87, "asymmetry": 0.31, "isotope": "17O", "quadrupole_coupling_size_MHz": 4.87, "highest_NQR_line_MHz": 1.44}, "O2": {"Vzz_1e21_V_per_m2": 12.7, "asymmetry": 0.3, "isotope": "17O", "quadrupole_coupling_size_MHz": 7.87, "highest_NQR_line_MHz": 2.32}, "O3": {"Vzz_1e21_V_per_m2": 13.1, "asymmetry": 0.07, "isotope": "17O", "quadrupole_coupling_size_MHz": 8.13, "highest_NQR_line_MHz": 2.44}, "O4": {"Vzz_1e21_V_per_m2": 12.8, "asymmetry": 0.18, "isotope": "17O", "quadrupole_coupling_size_MHz": 7.92, "highest_NQR_line_MHz": 2.36}}}, "structure": {"cell": {"a": 13.568, "b": 5.627, "c": 7.219, "beta": 112.6}, "sites": [["Ba", "4i", 0.176, 0, 0.147], ["Bi", "4i", 0.4878, 0, 0.7561], ["As", "4i", 0.1565, 0, 0.6517], ["O", "4g", 0, 0.2715, 0], ["O", "4i", 0.0814, 0, 0.4063], ["O", "4i", 0.2891, 0, 0.69], ["O", "8j", 0.1394, 0.2451, 0.7758]], "relaxed_in": "r²SCAN", "starting_structure": "a calculated one from the Open Quantum Materials Database"}, "ground_state": {"method": "r²SCAN", "program": "dft", "energy_above_hull_meV_per_atom": 30, "magnetic_order": "none"}, "notes_on_the_results": {"notes": ["By Löwdin's projections, Bi's p orbital along the axis of Vzz holds 0.68 electrons, and the two across it 0.47 each on average. These counts move charge from anions to cations, so they compare only between sites with like neighbours, and to about 0.03 electron. In our tests such counts followed large changes of a gradient, but not always those of about 10%.", "The remaining notes are on the crystal's structure and ground state.", "Another structure of this formula, one built by analogy with a form of CaBiAsO₅, in space group P-1, lies 29 meV per atom below the crystal.", "Without spin–orbit coupling, a wide gap in r²SCAN of an oxide of Bi is typically within about 10% of the measured edge of absorption."]}, "run_times": {"this_property": ["r²SCAN single point with electric field gradients (16 atoms, 200 k-points, 800 eV cutoff): 24 s on 16 vCPUs (AMD EPYC).", "r²SCAN single point (16 atoms, 200 k-points): 12 s on 16 vCPUs (AMD EPYC).", "Together these used 9.6 vCPU-minutes."]}}